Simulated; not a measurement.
{"formula": "NiCu", "space_group": "C2/m", "property": "relaxed structure and formation energy", "method": {"name": "r²SCAN", "program": "dft", "known_error": "On magnetic metals in our tests, it missed measured formation enthalpies by 0.08 eV per atom and volumes by 2% on average. Its competing phases and elements may have used one too. Put on one zero, their energies agreed within 0.13 meV per atom in nine of ten, but about one magnetic run in fifty ended in another state."}, "notes": ["A learned potential took the relaxation's first steps, and DFT finished it. No distortion of lower symmetry was looked for, except any that an order of spins or orbitals brings, so the crystal may be unstable against one.", "The hull is built from a list of measured and predicted phases of these elements, in the same method. Most of those were relaxed by a learned potential and then loosely by DFT, which in a few left the potential's cell as it was.", "In our tests the cohesive energies of 22 transition metals missed by 0.4 eV per atom on average, and a compound carries its elements' errors in proportion.", "The states at the Fermi level are averaged over about 0.1 eV.", "The formation energy is relative to ferromagnetic fcc Ni and fcc Cu."], "caution": "Some of these results are doubtful; see the notes after them.", "values": {"formation_energy_eV_per_atom": 0.065, "energy_above_hull_meV_per_atom": 65, "cohesive_energy_eV_per_atom": 4.21, "band_gap_eV": 0.0, "states_at_fermi_level_per_eV_per_atom": 0.6, "unenhanced_sommerfeld_coefficient_mJ_per_K2_per_mol_of_atoms": 1.41, "density_g_per_cm3": 9.3, "volume_Å3_per_atom": 10.92, "magnetic_order": "antiferromagnetic", "kind_of_order_is_decided_in_this_method": true, "net_moment_μB_per_formula_unit": 0.0, "dimensions_of_bonding": 3, "is_polar": false, "nearest_neighbours_Å": {"Cu–Cu": 2.44, "Ni–Ni": 2.44}, "neighbours": {"Ni": "5 Ni (2 at 2.44, 2 at 2.48 and 1 at 2.50 Å) and 7 Cu at 2.49 to 2.52 Å [anticuboctahedron]", "Cu": "5 Cu (1 at 2.44, 2 at 2.48 and 2 at 2.50 Å) and 7 Ni at 2.49 to 2.52 Å [anticuboctahedron]"}, "lowest_mixture_of_other_formulas": [{"formula": "Cu", "share_of_atoms": 0.5}, {"formula": "Ni", "share_of_atoms": 0.5}], "energy_above_that_mixture_meV_per_atom": 65}, "structure": {"cell": {"a": 9.123, "b": 2.48, "c": 4.327, "beta": 116.84}, "sites": [["Ni", "4i", 0.1282, 0, 0.463], ["Cu", "4i", 0.3766, 0, 0.0436]], "relaxed_in": "r²SCAN", "before_relaxation": {"source": "a calculated one from the Alexandria database", "space_group": "C2/m", "cell": {"a": 9.265, "b": 2.5, "c": 4.39, "beta": 116.96}, "sites": [["Ni", "4i", 0.1281, 0, 0.4644], ["Cu", "4i", 0.3767, 0, 0.0422]]}}, "notes_on_the_results": {"notes": ["Another structure of this formula, one from the Materials Project in space group R-3m, lies 26 meV per atom below the crystal. That structure has a formation energy of 0.039 eV per atom and 10.9 Å³ per atom, and is listed with 2 atoms in its primitive cell. On its own mesh of k-points, that structure's gap is zero in r²SCAN.", "DFT often gives a metal weak moments that the real one lacks, so this one's may not be real."]}, "run_times": {"relaxation_and_ground_state": ["The learned potential PET-OMat, first guess at the structure, which DFT may not use (4 atoms): 8 s on 4 vCPUs (AMD EPYC).", "r²SCAN single point, 3 runs (4 atoms): from 11 s (192 k-points, spin-polarised) to 14 s (1,024 k-points, spin-polarised, light settings) on 4 vCPUs (AMD EPYC), summing to 38 s.", "r²SCAN single point, 4 runs (8 atoms, spin-polarised): from 11 s (512 k-points, light settings) to 43 s (2,880 k-points) on 16 vCPUs (AMD EPYC), summing to 79 s.", "r²SCAN relaxation, 4 runs (spin-polarised, 5 steps): from 14 s (4 atoms, 800 k-points) to 61 s (8 atoms, 2,880 k-points) on 16 vCPUs (AMD EPYC), summing to 3.1 min.", "r²SCAN single point (4 atoms, 1,024 k-points, spin-polarised, light settings): 2.0 min on 4 vCPUs (AMD EPYC).", "r²SCAN single point, 8 runs (spin-polarised, light settings): from 25 s to 73 s (both of those: 8 atoms, 512 k-points) on 16 vCPUs (AMD EPYC), summing to 6.0 min.", "r²SCAN single point with band energies, 2 runs (8 atoms, 2,880 k-points, spin-polarised): 45 s (bands at 349 k-points) and 45 s (bands at 348 k-points) on 16 vCPUs (AMD EPYC).", "Together these used 3.3 vCPU-hours."]}}